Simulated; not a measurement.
{"formula": "Bi2TeO6", "space_group": "Cmce", "property": "relaxed structure and formation energy", "method": {"name": "r²SCAN", "program": "dft", "known_error": "On oxides and halides in our tests, it missed measured formation enthalpies by 0.07 eV per atom and volumes by 1% on average. Its competing phases and elements may have used one too. Put on one zero, their energies agreed within 0.13 meV per atom in nine of ten, but about one magnetic run in fifty ended in another state."}, "notes": ["A learned potential took the relaxation's first steps, and DFT finished it. No distortion of lower symmetry was looked for, except any that an order of spins or orbitals brings, so the crystal may be unstable against one.", "The values with spin–orbit coupling rest on a further run, with no atom moved. All the others leave it out. In our tests on four compounds of Pb, formation energies lay 0.12 eV per atom below measured enthalpies on average without the coupling, and 0.03 below with it.", "The hull is built from a list of measured and predicted phases of these elements, in the same method. Most of those were relaxed by a learned potential and then loosely by DFT, which in a few left the potential's cell as it was.", "Without spin–orbit coupling, which lowers free atoms of Tl, Pb, Bi and Po, the cohesive energy is too high.", "A label such as O1 counts that element's sites, in the structure's order.", "The formation energy is relative to rhombohedral Bi, trigonal Te and O₂ molecules.", "A real form can lie above another if it is made at high pressure or temperature. DFT can also misrank two forms, as r²SCAN puts rutile above anatase, and hcp Co above bcc."], "values": {"formation_energy_eV_per_atom": -1.255, "energy_above_hull_meV_per_atom": 8, "cohesive_energy_eV_per_atom": 3.91, "band_gap_eV": 2.04, "gap_is_direct": false, "least_direct_gap_eV": 2.06, "density_g_per_cm3": 8.81, "volume_Å3_per_atom": 13.43, "magnetic_order": "none", "formation_energy_with_spin_orbit_eV_per_atom": -1.139, "band_gap_with_spin_orbit_eV": 2.03, "least_direct_gap_with_spin_orbit_eV": 2.04, "dimensions_of_bonding": 3, "is_polar": false, "nearest_neighbours_Å": {"Te–O": 1.87, "Bi–O": 2.24}, "neighbours": {"Bi": "7 O (5 at 2.24 to 2.44 and 2 at 2.91 Å) [2 more O at 3.11 Å]", "Te": "6 O (2 at 1.87 and 4 at 1.96 Å) [TeO₆ octahedron, angles 86 to 94°]", "O1": "4 Bi (2 at 2.24 and 2 at 2.36 Å)", "O2": "2 Te at 1.96 Å (153° apart)", "O3": "1 Te at 1.87 Å and 3 Bi (1 at 2.44 and 2 at 2.91 Å)"}, "shortest_distances_of_other_pairs_Å": {"Bi–Bi": 3.71}, "lowest_mixture_of_other_formulas": [{"formula": "Bi6Te2O15", "space_group": "Pnma", "share_of_atoms": 0.852, "formation_energy_eV_per_atom": -1.293}, {"formula": "TeO3", "space_group": "R-3c", "share_of_atoms": 0.148, "formation_energy_eV_per_atom": -0.932, "structure_is_from": "the Materials Project"}], "energy_above_that_mixture_meV_per_atom": -16}, "structure": {"cell": {"a": 5.387, "b": 16.665, "c": 5.386}, "sites": [["Bi", "8f", 0, 0.1729, 0.4869], ["Te", "4a", 0, 0, 0], ["O", "8e", 0.25, 0.2483, 0.25], ["O", "8e", 0.25, 0.4721, 0.25], ["O", "8f", 0, 0.1094, 0.0778]], "relaxed_in": "r²SCAN", "before_relaxation": {"source": "a calculated one from the Materials Project", "space_group": "Cmce", "cell": {"a": 5.372, "b": 16.614, "c": 5.383}, "sites": [["Bi", "8f", 0, 0.1726, 0.4886], ["Te", "4a", 0, 0, 0], ["O", "8e", 0.25, 0.2489, 0.25], ["O", "8e", 0.25, 0.4719, 0.25], ["O", "8f", 0, 0.1096, 0.0777]]}}, "measured": ["The measured mean linear thermal expansion is 7.33 × 10⁻⁶/K, from room temperature to 873 K, by high-temperature x-ray diffraction (Vats et al., Materials Research Bulletin, 2013)."], "notes_on_the_results": {"notes": ["Through its 7 O, Bi shares faces with 2 Bi, edges with 4 Bi, and corners with 4 Bi and 3 Te. Through its 6 O, Te shares corners with 6 Bi and 4 Te (Te–O–Te 153°).", "The crystal lies 8 meV per atom above another structure of this formula, one from our own calculations in space group P2_1/c. That structure has a formation energy of −1.263 eV per atom and 13.3 Å³ per atom, and is listed with 18 atoms in its primitive cell. On its own mesh of k-points, that structure's gap is 2.2 eV in r²SCAN.", "The relaxed crystal is itself among the listed phases, one from the Materials Project, and the Materials Project or the COD lists a sample in its space group.", "No moments survive from a start with parallel spins.", "The band gap is indirect, from a point near k = (0.19, 1, 0.08) to the zone-boundary point k = (0, 1, 0). At their nearest, the two edges' k-points lie 0.24 Å⁻¹ apart. The least direct gap lies at the zone-boundary point k = (0, 1, 0). Here k is in the reciprocal axes of the conventional cell.", "Without spin–orbit coupling, a wide gap in r²SCAN of an oxide of Bi is typically within about 10% of the measured edge of absorption."]}, "run_times": {"relaxation_and_ground_state": ["r²SCAN single point, 3 runs (18 atoms): from 6 s (24 k-points) to 22 s (200 k-points) on 4 vCPUs (Intel Xeon), summing to 39 s.", "r²SCAN relaxation (18 atoms, 36 k-points, 7 steps): 13 s on 4 vCPUs (Intel Xeon 6975P-C).", "r²SCAN single point with band energies, 2 runs (18 atoms, 36 k-points): 15 s (bands at 73 k-points) and 24 s (bands at 22 k-points) on 4 vCPUs.", "r²SCAN+SOC single point with band energies (18 atoms, 24 k-points, bands at 13 k-points): 9 s on 16 vCPUs (AMD EPYC).", "Together these used 8.5 vCPU-minutes."]}}